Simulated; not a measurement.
{"formula": "Sr2IrZn3Ga4", "space_group": "P-4m2", "property": "Bader charges", "method": {"name": "r²SCAN, with Bader's analysis of the density", "program": "our DFT code", "known_error": "In our tests on over 100 crystals, our DFT code's and VASP's mean charges of an element differed by 0.01 e in the median, and by about 0.3 e at most, in perchlorates, where our DFT code's match a calculation with all the electrons."}, "notes": ["Sites are numbered by element in the order of the structure's list, and are given only where an element's atoms differ by 0.05 e or more.", "A Bader charge is not an oxidation state: in a salt it's usually smaller, and in an alloy it also counts how the atoms share the space.", "Our own script averages the atoms' charges, and gives any maximum of the density on a bond between two like atoms of a non-metal or metalloid to those atoms.", "Electrons between the atoms, as in an electride, count as an atom's unless the density has a maximum there.", "The values leave out spin–orbit coupling."], "structure": {"cell": {"a": 4.291, "c": 10.743}, "sites": [["Sr", "2g", 0, 0.5, 0.2477], ["Ir", "1a", 0, 0, 0], ["Zn", "1b", 0.5, 0.5, 0], ["Zn", "2g", 0, 0.5, 0.635], ["Ga", "1c", 0.5, 0.5, 0.5], ["Ga", "1d", 0, 0, 0.5], ["Ga", "2g", 0, 0.5, 0.8767]], "relaxed_in": "r²SCAN", "starting_structure": "a calculated one from the Alexandria database"}, "values": {"mean_charges_e": {"Sr": 1.37, "Ir": -1.24, "Zn": -0.24, "Ga": -0.2}, "charges_of_unlike_sites_e": {"Zn1": 0.03, "Zn2": -0.37, "Ga1": -0.28, "Ga2": -0.3, "Ga3": -0.11}, "mean_basin_volumes_Å3": {"Sr": 18.6, "Ir": 26.0, "Zn": 18.4, "Ga": 19.9}}, "ground_state": {"method": "r²SCAN", "program": "our DFT code", "energy_above_hull_meV_per_atom": 60, "magnetic_order": "none"}, "run_times": {"this_property": ["Our DFT code, r²SCAN single point with Bader charges (10 atoms, 432 k-points): 41 s on 4 vCPUs (AMD EPYC)."]}}